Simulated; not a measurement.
{"formula": "Li6Fe2O7", "space_group": "P-1", "property": "band gap", "method": {"name": "HSE06, without phonons or spin–orbit coupling", "program": "dft", "known_error": "In our tests on 44 magnetic insulators of 3d metals, HSE06 missed the measured gap, mostly an edge of absorption, by 0.7 eV on average, and was usually too wide."}, "notes": ["Whether the gap is direct is judged in the zone of the magnetic cell, which is twice as large as the crystal's primitive cell and folds its bands.", "Excitations within a partly filled d shell can absorb light far below this gap.", "The remaining notes are on the crystal's structure and ground state.", "r²SCAN+U can choose the wrong magnetic order, or give one to a crystal that really has none."], "structure": {"cell": {"a": 4.966, "b": 5.169, "c": 5.598, "alpha": 89.23, "beta": 71.77, "gamma": 83.86}, "sites": [["Li", "2i", 0.2734, 0.568, 0.4349], ["Li", "2i", 0.2726, 0.1275, 0.1618], ["Li", "2i", 0.3105, 0.1272, 0.6963], ["Fe", "2i", 0.2346, 0.659, 0.9411], ["O", "1a", 0, 0, 0], ["O", "2i", 0.011, 0.503, 0.7737], ["O", "2i", 0.4771, 0.7564, 0.6451], ["O", "2i", 0.453, 0.7424, 0.1264]], "relaxed_in": "r²SCAN+U (U = 2.5 eV on Fe)", "starting_structure": "a calculated one from the Open Quantum Materials Database"}, "values": {"band_gap_eV": 2.59, "gap_type": "indirect", "least_direct_gap_eV": 2.69, "sizes_of_the_largest_moments_within_atomic_spheres_μB": {"Fe": 3.17}}, "ground_state": {"method": "r²SCAN+U", "program": "dft", "energy_above_hull_meV_per_atom": 0, "band_gap_eV": 1.43, "magnetic_order": "antiferromagnetic"}, "run_times": {"this_property": ["HSE06 single point with band energies (30 atoms, 32 k-points, bands at 8 k-points, spin-polarised): 44 s on 16 vCPUs (AMD EPYC)."]}}